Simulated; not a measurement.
{"formula": "Sr3Zn4Ga4", "space_group": "Immm", "property": "Bader charges", "method": {"name": "r²SCAN, with Bader's analysis of the density", "program": "our DFT code", "known_error": "In our tests on over 100 crystals, our DFT code's and VASP's mean charges of an element differed by 0.01 e in the median, and by about 0.3 e at most, in perchlorates, where our DFT code's match a calculation with all the electrons."}, "notes": ["Sites are numbered by element in the order of the structure's list, and are given only where an element's atoms differ by 0.05 e or more.", "A Bader charge is not an oxidation state: in a salt it's usually smaller, and in an alloy it also counts how the atoms share the space.", "Our own script averages the atoms' charges, and gives any maximum of the density on a bond between two like atoms of a non-metal or metalloid to those atoms.", "Electrons between the atoms, as in an electride, count as an atom's unless the density has a maximum there."], "values": {"mean_charges_e": {"Sr": 1.36, "Zn": -0.34, "Ga": -0.68}, "charges_of_unlike_sites_e": {"Zn1": -0.19, "Zn2": -0.48, "Ga1": -0.77, "Ga2": -0.6}, "mean_basin_volumes_Å3": {"Sr": 19.9, "Zn": 21.8, "Ga": 26.0}}, "structure": {"cell": {"a": 4.361, "b": 4.417, "c": 26.065}, "sites": [["Sr", "2a", 0, 0, 0], ["Sr", "4j", 0.5, 0, 0.349], ["Zn", "4i", 0, 0, 0.2503], ["Zn", "4j", 0.5, 0, 0.0977], ["Ga", "4i", 0, 0, 0.45], ["Ga", "4j", 0.5, 0, 0.1961]], "relaxed_in": "r²SCAN", "starting_structure": "a calculated one from the Alexandria database"}, "ground_state": {"method": "r²SCAN", "program": "our DFT code", "energy_above_hull_meV_per_atom": 29, "magnetic_order": "none"}, "run_times": {"this_property": ["Our DFT code, r²SCAN single point with Bader charges (11 atoms, 400 k-points): 15 s on 16 vCPUs (AMD EPYC)."]}}